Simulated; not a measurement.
{"title": "HF splitting its H–F bond over GaCl₂ and N, with H₂O as the proton's relay, on GaN(0001), with three Cl for every four top Ga atoms", "sort": "a cation's further halogenation", "process": "chemical etching, by neutral molecules or atoms in a vacuum, with no ions, light or solvent", "equation": "*GaCl₂ + *N + HF(g) + H₂O(g) → *GaCl₂–F + *N–H + H₂O(g), where F115 is shared with Ga89", "notation": "A star marks an atom that is bound to the rest of the solid, a dot a dangling bond, and (g) one molecule or atom in the gas. A cation is written with every halogen that touches it, shared ones included, and without its other anions, so that isn't its valence.", "surface": "GaN(0001), with three Cl for every four top Ga atoms.", "molecules": ["HF, hydrogen fluoride", "H₂O, water"], "series": [{"series": "A molecule parts over two of the surface's atoms (the etchant: HF; the surface: GaN(0001), with three Cl for every four top Ga atoms; the site: 1; the cation's halogens: Cl₂; the atoms to which its halves are drawn: Ga and N)", "what_changes": "the proton's relay", "here": "H₂O"}], "method": {"slab": "The slab was cut from the bulk crystal, with 4 bilayers, and H on three in four of the back's N atoms, which fills its bands. The lowest 2 bilayers and those H are held. The best arrangements from annealing with the learned potential PET-MAD-S were at most 0.01 eV lower in DFT. For this record DFT relaxed all but the 57 held atoms of the slab's 114 (Ga₄₈N₄₈H₉Cl₉), in a periodic cell of 11.01 by 11.01 Å at 120° (1.05 nm²) that is 27.5 Å high.", "dft": "Plane-wave PAW DFT, with a cutoff of 570 eV (around which the plane waves fade out), a 2×2 mesh of k-points shifted from Γ by 0.5 and 0.5 of a step, Gaussian smearing of 0.01 eV and a dipole correction. Each gas is one molecule in a box, at the same cutoff. Structures were converged on r²SCAN+rVV10's own forces, to 0.03 eV/Å unless a doubt says otherwise, by our optimiser, in which a learned potential only chooses the next point. Each energy is then a single point with a search for lower electronic states, magnetic ones included. The values in HSE06-D3(BJ), rev-vdW-DF2, RPBE and ωB97M-V are such single points on r²SCAN+rVV10's structures, and not those methods' own minima or saddles. RPBE has no dispersion term, so can put a state that dispersion binds, as it does a large adsorbed molecule, far too high.", "search": "Paths were searched with the potential PET-MAD (PET-MAD-S 1.6, learned from r²SCAN without spin), with D3(BJ) added. From 3 choices of reacting atoms it relaxed 176 poses with the bonds half made, tried to climb from 27 of them to saddles, and drove the bonds from 16 other starts, and found 32 paths, repeats included. 7 of the lowest paths were then tried in DFT. The record gives one that runs downhill from the gas if there is one, and otherwise the lowest, preferring those without side reactions. Each saddle has a negative curvature in DFT, and was followed down on both sides. A lower path, or another reaction altogether, may exist. Any barrier between the gas and the path's start wasn't searched for in DFT. Beside those counts, a second search from 35 new starts, with another learned potential, offered DFT two further paths. The lowest product was also sought by a second search, from new starts.", "zero_point_terms": "They are harmonic, from the vibrations of 14 atoms at and around the reacting bonds, with all the others held.", "warnings": "The optimiser's points go through the program's interface for dynamics, which can warn of a trajectory's energy whenever the search jumps to an unrelated structure. A real change of electronic state at a given structure shows against its single point, and is then listed as a doubt."}, "known_errors": ["This sort of step hasn't been checked against measurements. Where 17 saddles from the same search were set against experiments, mostly for small molecules on silicon and metals, r²SCAN+rVV10's energy from the gas was off by 0.38 eV on average (70% of their mean size), and too low in 16.", "In a random 44 steps with a whole barrier, a harder search from another seed moved that by a mean 0.04 eV (3%), and lowered no highest saddle by over 0.05 eV, but in two it found only a barrier 0.3 or 0.5 eV (5 or 48%) higher. Of eight with a partial or stray path, it lowered one by 1.05 eV (75% of those barriers' mean). Of 11 with no barrier, it gave a saddle in one. ", "Energies are electronic ones, extrapolated to no smearing, with no zero-point, thermal or entropy terms and no spin–orbit coupling. They hold for this slab and coverage, and the slab's size wasn't varied for this case."], "doubts": ["Some of these results are doubtful; see the notes after them."], "reacting_bonds": {"mechanism_searched": "The molecule's F goes to Ga. Its H goes to N. The proton goes by way of H₂O, which takes it and gives up one of its own.", "site_and_mechanism": "over two bonded atoms", "bonds_to_form": ["Ga85–F115", "O117–H116", "N76–H118"], "bonds_to_break": ["F115–H116", "O117–H118"], "bonds_free_to_break_or_stay": ["Ga85–N76"]}, "outcome": "Two saddles were found on the path. The reacting atom loses a halogen on the way, so the path doesn't end in the named product.", "values": [{"quantity": "barrier, for a later part of the step, on a path to another product", "definition": "The energy of saddle 1 less that of the adsorbed complex. It's the path's largest rise from a minimum to a later saddle. The path itself starts 0.09 eV above the latter, and no barrier between those two was calculated.", "eV": {"r²SCAN+rVV10": 2.37, "HSE06-D3(BJ)": 2.39, "rev-vdW-DF2": 2.38, "RPBE": 2.52, "ωB97M-V": 2.46}, "agreement": "The slab's 4 methods with dispersion span 0.09 eV, or 4% of r²SCAN+rVV10's value.", "zero_point_term_to_add_eV": {"r²SCAN+rVV10": -0.11}}, {"quantity": "saddle's energy from the gas, for a later part of the step, on a path to another product", "definition": "The energy of saddle 1 less that of the reactants apart. It's negative where the saddle lies below the gas's level.", "eV": {"r²SCAN+rVV10": 0.65, "HSE06-D3(BJ)": 0.88, "rev-vdW-DF2": 1.13, "RPBE": 2.43, "ωB97M-V": 0.89}, "agreement": "The slab's 4 methods with dispersion agree on the sign, and span 0.48 eV, or 74% of r²SCAN+rVV10's value. RPBE, without dispersion, has the same sign as r²SCAN+rVV10.", "zero_point_term_to_add_eV": {"r²SCAN+rVV10": 0.06}}, {"quantity": "reverse barrier, for a part of the step, with further reactions", "definition": "The energy of saddle 1 less that of the path's end. It's the largest such rise on the way back from the path's end. It isn't that of the equation as written, since other bonds have changed too (in the path's end, Ga85–Cl106 and Ga85–Cl108 parted).", "eV": {"r²SCAN+rVV10": 1.31, "HSE06-D3(BJ)": 1.29, "rev-vdW-DF2": 1.3, "RPBE": 1.38, "ωB97M-V": 1.43}, "agreement": "The slab's 4 methods with dispersion span 0.14 eV, or 11% of r²SCAN+rVV10's value.", "zero_point_term_to_add_eV": {"r²SCAN+rVV10": -0.18}}, {"quantity": "adsorption energy", "definition": "The energy of the adsorbed complex less that of the reactants apart. It's negative where the gas binds, before it reacts. Only places near the reacting sites were searched.", "eV": {"r²SCAN+rVV10": -1.72, "HSE06-D3(BJ)": -1.51, "rev-vdW-DF2": -1.25, "RPBE": -0.09, "ωB97M-V": -1.56}, "agreement": "The slab's 4 methods with dispersion agree on the sign, and span 0.47 eV, or 27% of r²SCAN+rVV10's value. RPBE, without dispersion, has the same sign as r²SCAN+rVV10.", "zero_point_term_to_add_eV": {"r²SCAN+rVV10": 0.17}}, {"quantity": "reaction energy, with further reactions", "definition": "The energy of the products apart less that of the reactants apart. It's negative where the step releases energy. The surface after was relaxed from this path's end, and may not be in its lowest form. It isn't that of the equation as written, since other bonds have changed too (in the surface after the step, Ga85–Cl106 parted).", "eV": {"r²SCAN+rVV10": 0.31, "HSE06-D3(BJ)": 0.57, "rev-vdW-DF2": 0.58, "RPBE": 1.2, "ωB97M-V": 0.45}, "agreement": "The slab's 4 methods with dispersion agree on the sign, and span 0.27 eV, or 87% of r²SCAN+rVV10's value. RPBE, without dispersion, has the same sign as r²SCAN+rVV10.", "zero_point_term_to_add_eV": {"r²SCAN+rVV10": 0.13}}, {"quantity": "reaction energy before anything leaves, with further reactions", "definition": "The energy of the path's end less that of the reactants apart. It isn't that of the equation as written, since other bonds have changed too (in the path's end, Ga85–Cl106 and Ga85–Cl108 parted).", "eV": {"r²SCAN+rVV10": -0.67, "HSE06-D3(BJ)": -0.41, "rev-vdW-DF2": -0.17, "RPBE": 1.05, "ωB97M-V": -0.53}, "agreement": "The slab's 4 methods with dispersion agree on the sign, and span 0.50 eV, or 75% of r²SCAN+rVV10's value. RPBE, without dispersion, has the opposite sign to r²SCAN+rVV10.", "zero_point_term_to_add_eV": {"r²SCAN+rVV10": 0.24}}, {"quantity": "desorption energy of what leaves, with further reactions", "definition": "The energy of the products apart less that of the path's end. It includes the surface's relaxation afterwards, and no barrier to it was searched for. It isn't that of the equation as written, since other bonds have changed too (in the surface after the step, Ga85–Cl106 parted; in the path's end, Ga85–Cl106 and Ga85–Cl108 parted).", "eV": {"r²SCAN+rVV10": 0.98, "HSE06-D3(BJ)": 0.98, "rev-vdW-DF2": 0.75, "RPBE": 0.16, "ωB97M-V": 0.98}, "agreement": "The slab's 4 methods with dispersion agree on the sign, and span 0.23 eV, or 23% of r²SCAN+rVV10's value. RPBE, without dispersion, has the same sign as r²SCAN+rVV10.", "zero_point_term_to_add_eV": {"r²SCAN+rVV10": -0.11}}], "notes": ["A separate search over sites and conformers found no product of this equation alone that lies more than 0.05 eV below this path's."], "states": {"about": "All of these are r²SCAN+rVV10's, unless a key names another method. An atom's number is its place in the cell, and a bonded neighbour is any atom within about 1.3 times the sum of the covalent radii, which at a saddle can be a mere contact. Energies count from the surface before the step, with any arriving gas far away. An imaginary wavenumber is from DFT's curvature along a direction that the optimiser's model gave, so its size is a lower limit. Stiff vibrations are the harmonic ones above 1300 cm⁻¹, of the atoms around the reacting bonds alone. A slab's gap and edges are those of the whole thin slab at its k-points, surface states and underside included, so they aren't the material's own. Those points omit Γ, so they can overstate even the slab's gap, and serve only to compare states. Where a molecule has no bound empty level, its LUMO is a state of its box. The dipole is the whole cell's, and is positive where its positive end is on top.", "in_order": [{"state": "the surface before the step", "is": "a minimum", "lengths_Å": {"Ga85–N76": 1.95}, "bonded_neighbours_Å": {"N76": "Ga89 1.94, Ga64 1.95, Ga85 1.95, Ga88 1.96", "Ga85": "N76 1.95, N84 1.97, N73 1.98, Cl106 2.58, Cl108 2.64"}, "bader_charges_e": {"N76": -1.63, "Ga85": 1.68}, "gap_eV": {"r²SCAN+rVV10": 3.03, "HSE06-D3(BJ)": 3.75}, "band_edges_from_the_vacuum_eV": {"r²SCAN+rVV10": {"highest_filled": -7.92, "lowest_empty": -4.89}, "HSE06-D3(BJ)": {"highest_filled": -8.5, "lowest_empty": -4.75}}, "dipole_e_Å": -2.03}, {"state": "the first arriving gas", "is": "a molecule of HF", "lengths_Å": {"F115–H116": 0.92}, "stiff_vibrations_per_cm": [4095], "bonded_neighbours_Å": {"F115": "H116 0.92", "H116": "F115 0.92"}, "bader_charges_e": {"F115": -0.72, "H116": 0.72}, "homo_lumo_gap_eV": {"r²SCAN+rVV10": 9.73, "HSE06-D3(BJ)": 10.74}}, {"state": "the second arriving gas", "is": "a molecule of H₂O", "lengths_Å": {"O117–H118": 0.96}, "stiff_vibrations_per_cm": [1643, 3811, 3912], "bonded_neighbours_Å": {"O117": "H118 0.96, H119 0.96", "H118": "O117 0.96"}, "bader_charges_e": {"O117": -1.14, "H118": 0.57}, "homo_lumo_gap_eV": {"r²SCAN+rVV10": 7.22, "HSE06-D3(BJ)": 7.97}}, {"state": "the adsorbed complex", "is": "a minimum off the path, the lowest that was found with the gas whole, which may lie at another site", "energy_eV": -1.72, "lengths_Å": {"O117–H116": 2.75, "F115–H116": 1.05, "O117–H118": 1.0, "F115–Ga85": 1.92, "O117–Ga89": 1.92}, "stiff_vibrations_per_cm": [1565, 1889, 3071, 3140], "bonded_neighbours_Å": {"Ga85": "N84 1.90, N76 1.91, N73 1.91, F115 1.92", "Ga89": "N76 1.92, N79 1.92, N77 1.93, O117 1.92", "F115": "H116 1.05, Ga85 1.92", "H116": "F115 1.05, Cl106 1.66", "O117": "H119 1.00, H118 1.00, Ga89 1.92", "H118": "O117 1.00"}, "bader_charges_e": {"Ga85": 1.76, "Ga89": 1.74, "F115": -0.74, "H116": 0.66, "O117": -1.25, "H118": 0.63, "sum over the atoms from the gas": -0.06}, "gap_eV": {"r²SCAN+rVV10": 2.15, "HSE06-D3(BJ)": 2.88}, "dipole_e_Å": -2.1, "other_bonds_since_the_reactants": "Ga87–Cl114, Ga89–O117, Ga96–Cl112 and Cl106–H116 formed, and Ga85–Cl106, Ga85–Cl108, Ga87–Cl107, Ga89–Cl109, Ga90–Cl111, Ga92–Cl114 and Ga96–Cl114 parted"}, {"state": "the path's start", "is": "a minimum", "energy_eV": -1.64, "lengths_Å": {"Ga85–F115": 1.92, "O117–H116": 2.76, "N76–H118": 3.04, "F115–H116": 1.09, "O117–H118": 0.99, "Ga85–N76": 1.91}, "other_bonds_since_the_reactants": "Ga87–Cl114, Ga89–O117, Ga96–Cl112 and Cl106–H116 formed, and Ga85–Cl106, Ga85–Cl108, Ga87–Cl107, Ga89–Cl109, Ga90–Cl111, Ga92–Cl114 and Ga96–Cl114 parted"}, {"state": "saddle 1", "is": "a saddle", "energy_eV": 0.65, "lengths_Å": {"Ga85–F115": 1.94, "O117–H116": 2.68, "N76–H118": 1.35, "F115–H116": 1.05, "O117–H118": 1.16, "Ga85–N76": 1.9}, "angles_deg": {"H116–F115–Ga85": 115, "N76–Ga85–F115": 111, "F115–H116–O117": 81, "H118–O117–H116": 89, "O117–H118–N76": 168, "Ga85–N76–H118": 88}, "imaginary_wavenumber_per_cm": 794, "stiff_vibrations_per_cm": [1431, 1713, 1940, 3380], "bonded_neighbours_Å": {"N76": "H118 1.35, Ga85 1.90, Ga88 1.91, Ga64 1.95", "Ga85": "N84 1.90, N76 1.90, N73 1.91, F115 1.94", "F115": "H116 1.05, Ga85 1.94", "H116": "F115 1.05, Cl106 1.66", "O117": "H119 0.98, H118 1.16, Ga89 1.85", "H118": "O117 1.16, N76 1.35"}, "bader_charges_e": {"N76": -1.65, "Ga85": 1.75, "F115": -0.74, "H116": 0.66, "O117": -1.23, "H118": 0.56}, "gap_eV": {"r²SCAN+rVV10": 2.13, "HSE06-D3(BJ)": 2.86}, "dipole_e_Å": -2.07, "other_bonds_since_the_reactants": "Ga87–Cl114, Ga89–O117, Ga96–Cl108 and Cl106–H116 formed, and N76–Ga89, Ga85–Cl106, Ga87–Cl107, Ga90–Cl111, Ga92–Cl114 and Ga96–Cl114 parted"}, {"state": "intermediate 1", "is": "a minimum", "energy_eV": 0.15, "lengths_Å": {"Ga85–F115": 1.91, "O117–H116": 2.58, "N76–H118": 1.01, "F115–H116": 1.06, "O117–H118": 2.09, "Ga85–N76": 1.91}, "other_bonds_since_the_reactants": "Ga87–Cl114, Ga89–Cl111, Ga89–O117, Ga96–Cl108 and Cl106–H116 formed, and N76–Ga89, Ga85–Cl106, Ga87–Cl107, Ga90–Cl111, Ga92–Cl114 and Ga96–Cl114 parted"}, {"state": "saddle 2", "is": "a saddle", "energy_eV": 0.35, "lengths_Å": {"Ga85–F115": 1.95, "O117–H116": 1.83, "N76–H118": 1.01, "F115–H116": 0.99, "O117–H118": 2.2, "Ga85–N76": 1.91}, "angles_deg": {"H116–F115–Ga85": 109, "N76–Ga85–F115": 113, "F115–H116–O117": 126, "H118–O117–H116": 100, "O117–H118–N76": 120, "Ga85–N76–H118": 107}, "imaginary_wavenumber_per_cm": 659, "stiff_vibrations_per_cm": [2859, 3564, 3644], "bonded_neighbours_Å": {"N76": "H118 1.01, Ga85 1.91, Ga64 1.93, Ga88 1.94", "Ga85": "N73 1.90, N84 1.90, N76 1.91, F115 1.95", "F115": "H116 0.99, Ga85 1.95", "H116": "F115 0.99", "O117": "H119 0.97, Ga89 1.80", "H118": "N76 1.01"}, "bader_charges_e": {"N76": -1.48, "Ga85": 1.77, "F115": -0.76, "H116": 0.75, "O117": -1.25, "H118": 0.37}, "gap_eV": {"r²SCAN+rVV10": 2.22, "HSE06-D3(BJ)": 2.95}, "dipole_e_Å": -2.09, "other_bonds_since_the_reactants": "Ga87–Cl114, Ga89–Cl111, Ga89–O117 and Ga96–Cl108 formed, and N76–Ga89, Ga85–Cl106, Ga87–Cl107, Ga90–Cl111, Ga92–Cl114 and Ga96–Cl114 parted"}, {"state": "the path's end", "is": "a minimum", "energy_eV": -0.67, "lengths_Å": {"Ga85–F115": 1.8, "O117–H116": 1.02, "N76–H118": 1.01, "F115–H116": 1.44, "O117–H118": 2.56, "Ga85–N76": 1.95}, "stiff_vibrations_per_cm": [1545, 2672, 3282, 3526], "bonded_neighbours_Å": {"N76": "H118 1.01, Ga64 1.93, Ga85 1.95, Ga88 1.96", "Ga85": "F115 1.80, N84 1.92, N73 1.92, N76 1.95", "F115": "Ga85 1.80", "H116": "O117 1.02", "O117": "H119 0.99, H116 1.02, Ga89 1.87", "H118": "N76 1.01"}, "bader_charges_e": {"N76": -1.46, "Ga85": 1.8, "F115": -0.76, "H116": 0.7, "O117": -1.27, "H118": 0.31}, "gap_eV": {"r²SCAN+rVV10": 2.2, "HSE06-D3(BJ)": 2.92}, "dipole_e_Å": -2.17, "other_bonds_since_the_reactants": "Ga87–Cl114, Ga89–Cl111, Ga89–O117, Ga94–Cl113 and Ga96–Cl112 formed, and N76–Ga89, Ga85–Cl106, Ga85–Cl108, Ga87–Cl107, Ga89–Cl109, Ga90–Cl111, Ga92–Cl114, Ga94–Cl112 and 1 more parted"}, {"state": "the surface after the step", "is": "a minimum", "lengths_Å": {"Ga85–F115": 2.12, "N76–H118": 1.01, "Ga85–N76": 1.94}, "stiff_vibrations_per_cm": [3510], "bonded_neighbours_Å": {"N76": "H118 1.01, Ga64 1.89, Ga85 1.94, Ga88 1.96", "Ga85": "N76 1.94, N73 1.94, N84 1.98, F115 2.12, Cl108 2.43", "F115": "Ga89 1.86, Ga85 2.12", "H118": "N76 1.01"}, "bader_charges_e": {"N76": -1.45, "Ga85": 1.78, "F115": -0.77, "H118": 0.29}, "gap_eV": {"r²SCAN+rVV10": 2.83, "HSE06-D3(BJ)": 3.57}, "band_edges_from_the_vacuum_eV": {"r²SCAN+rVV10": {"highest_filled": -7.63, "lowest_empty": -4.8}, "HSE06-D3(BJ)": {"highest_filled": -8.23, "lowest_empty": -4.67}}, "dipole_e_Å": -1.98, "other_bonds_since_the_reactants": "Ga87–Cl114, Ga88–Cl114, Ga89–Cl110, Ga89–Cl111, Ga89–F115, Ga93–Cl112, Ga94–Cl113 and Ga96–Cl112 formed, and N76–Ga89, Ga85–Cl106, Ga87–Cl107, Ga89–Cl109, Ga90–Cl111, Ga92–Cl114 and Ga96–Cl114 parted"}, {"state": "the leaving gas", "is": "a molecule of H₂O", "lengths_Å": {"O117–H116": 0.96}, "stiff_vibrations_per_cm": [1642, 3810, 3912], "bonded_neighbours_Å": {"H116": "O117 0.96", "O117": "H116 0.96, H119 0.96"}, "bader_charges_e": {"H116": 0.57, "O117": -1.14}, "homo_lumo_gap_eV": {"r²SCAN+rVV10": 7.22, "HSE06-D3(BJ)": 7.97}}]}, "structures": {"about": "Positions in Å of the reacting groups and the atoms that hold them, with the vacuum along +z. The minima and saddles are r²SCAN+rVV10's. The slab is periodic in its plane, so two bonded atoms may be printed a cell apart.", "the path's start": "Ga64 0.94 4.76 12.76; N73 -1.85 6.38 14.70; N76 0.94 4.77 14.70; N84 -1.80 3.24 14.60; Ga85 -0.90 4.80 15.20; Ga88 1.82 3.16 15.40; Ga89 1.85 6.36 15.30; Cl106 -1.00 7.71 17.58; F115 -0.75 5.07 17.10; H116 -0.90 6.11 17.40; O117 1.84 6.23 17.23; H118 1.90 5.29 17.54; H119 2.61 6.74 17.61", "saddle 1": "Ga64 0.92 4.78 12.83; N73 -1.85 6.36 14.73; N76 0.85 4.67 14.78; N84 -1.88 3.16 14.70; Ga85 -0.99 4.74 15.26; Ga88 1.77 3.07 15.28; Ga89 2.21 6.89 15.71; Cl106 -1.08 7.72 17.60; F115 -1.21 5.07 17.16; H116 -1.20 6.08 17.43; O117 1.41 5.77 16.95; H118 1.15 5.15 16.01; H119 2.12 5.32 17.46", "saddle 2": "Ga64 0.91 4.75 12.70; N73 -1.83 6.38 14.73; N76 0.84 4.61 14.63; N84 -1.84 3.20 14.70; Ga85 -0.95 4.79 15.26; Ga88 1.79 3.08 15.34; Ga89 2.23 7.09 16.11; Cl106 -1.01 7.77 17.59; F115 -1.04 5.03 17.20; H116 -0.45 5.78 17.45; O117 1.35 5.89 17.11; H118 1.36 5.41 14.97; H119 1.98 5.38 17.64", "the path's end": "Ga64 0.92 4.72 12.71; N73 -1.81 6.37 14.71; N76 0.89 4.59 14.63; N84 -1.83 3.22 14.70; Ga85 -0.92 4.78 15.34; Ga88 1.85 3.07 15.42; Ga89 2.14 7.06 15.97; Cl106 -0.92 7.55 17.55; F115 -0.43 4.75 17.07; H116 0.83 5.40 17.37; O117 1.73 5.89 17.37; H118 1.46 5.38 14.87; H119 2.45 5.26 17.61"}, "notes_on_the_results": {"doubts": ["The slab is undoped, so the field of the crystal's spontaneous polarisation isn't screened by carriers. In the pattern that was calculated for this cell, two Cl in three lean into uneven bridges.", "By the adsorbed complex, Ga87–Cl114 formed, and Ga87–Cl107 parted too. The equation doesn't show that, and the energies include it.", "By saddle 1, Ga92–Cl114 parted too. The equation doesn't show that, and the energies include it.", "By the path's end, Ga85–Cl106 and Ga85–Cl108 parted too. The equation doesn't show that, and the energies include it.", "By the path's start Cl106, Cl107, Cl109, Cl111, Cl112, Cl113 and Cl114 have already moved by over 1 Å, with Ga87–Cl114 and Ga96–Cl112 formed, and Ga85–Cl106, Ga85–Cl108, Ga87–Cl107, Ga89–Cl109, Ga90–Cl111, Ga92–Cl114 and Ga96–Cl114 parted. No saddle was located for that, and one may lie higher."]}, "run_times": ["search for the step's paths with the learned potential PET-MAD and D3(BJ) (119 atoms): 3,617 s on 16 vCPUs (AMD EPYC).", "starts for a second search with the learned potential PET-MAD and D3(BJ) (119 atoms): 305 s on 8 vCPUs (Intel Xeon).", "searches for saddles and their ends with a learned potential, and not DFT (119 atoms): 289 s on one shared H100.", "single points on a second search's paths with the learned potential PET-MAD and D3(BJ) (119 atoms): 207 s on 4 vCPUs (AMD EPYC).", "r²SCAN+rVV10 relaxation, with the learned potential PET-MAD choosing the steps, 11 runs (114 to 119 atoms): 83 to 850 s each on 16 vCPUs (AMD EPYC, Intel Xeon).", "r²SCAN+rVV10 single point, with a search for lower electronic states, 16 runs (114 to 119 atoms): 136 to 573 s each on 16 vCPUs (AMD EPYC, Intel Xeon, Intel Xeon 6975P-C).", "r²SCAN+rVV10 relaxation of a molecule in the DFT code, with the learned potential PET-MAD choosing the steps, 3 runs (2 to 3 atoms): 11 to 48 s each on 8 vCPUs (AMD EPYC, Intel Xeon).", "r²SCAN+rVV10 single point of a molecule in the DFT code, with a search for lower electronic states, 3 runs (2 to 3 atoms): 12 to 39 s each on 8 vCPUs (AMD EPYC, Intel Xeon).", "r²SCAN+rVV10 search for saddles and their ends in the DFT code, with the learned potential PET-MAD choosing the steps (119 atoms): 13,181 s on 16 vCPUs (Intel Xeon).", "search for the lowest product with the learned potential PET-MAD and D3(BJ), 2 runs (116 to 119 atoms): 327 to 373 s each on 16 vCPUs (AMD EPYC).", "first guesses at the step's saddles with the learned potential PET-MAD and D3(BJ) (116 atoms): 325 s on 16 vCPUs (AMD EPYC).", "relaxations with a learned potential, and not DFT (116 atoms): 65 s on one shared H100.", "checks of the proposed structures with the learned potential PET-MAD and D3(BJ) (116 atoms): 24 s on 8 vCPUs (AMD EPYC).", "rev-vdW-DF2 single point of a molecule in the DFT code, with a search for lower electronic states, 3 runs (2 to 3 atoms): 9 to 44 s each on 8 vCPUs (AMD EPYC, Intel Xeon).", "RPBE single point of a molecule in the DFT code, with a search for lower electronic states, 3 runs (2 to 3 atoms): 6 to 27 s each on 8 vCPUs (AMD EPYC, Intel Xeon).", "HSE06-D3(BJ) single point of a molecule in the DFT code, with a search for lower electronic states, 3 runs (2 to 3 atoms): 12 to 53 s each on 8 vCPUs (AMD EPYC, Intel Xeon).", "ωB97M-V single point of a molecule in the DFT code, with a search for lower electronic states, 3 runs (2 to 3 atoms): 30 to 119 s each on 8 vCPUs (AMD EPYC, Intel Xeon).", "rev-vdW-DF2 single point, with a search for lower electronic states (114 atoms): 107 s on 16 vCPUs (Intel Xeon).", "RPBE single point, with a search for lower electronic states (114 atoms): 88 s on 16 vCPUs (AMD EPYC).", "HSE06-D3(BJ) single point, with a search for lower electronic states (114 atoms): 1,270 s on 16 vCPUs (Intel Xeon).", "ωB97M-V single point, with a search for lower electronic states (114 atoms): 5,070 s on 16 vCPUs (Intel Xeon).", "rev-vdW-DF2 single points on 5 structures in the DFT code, with a search for lower electronic states (119 atoms): 1,149 s on 16 vCPUs (Intel Xeon).", "RPBE single points on 5 structures in the DFT code, with a search for lower electronic states (119 atoms): 701 s on 16 vCPUs (AMD EPYC).", "HSE06-D3(BJ) single points on 5 structures in the DFT code, with a search for lower electronic states (119 atoms): 122 s on one H100.", "ωB97M-V single points on 5 structures in the DFT code, with a search for lower electronic states (119 atoms): 332 s on one H100.", "r²SCAN+rVV10 force constants by finite differences in the DFT code, 6 runs (114 to 119 atoms): 955 to 2,998 s each on 16 vCPUs (AMD EPYC, Intel Xeon).", "r²SCAN+rVV10 force constants by finite differences in the DFT code, 3 runs (2 to 3 atoms): 25 to 146 s each on 8 vCPUs (AMD EPYC, Intel Xeon)."]}